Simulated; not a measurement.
{"series": "Hf0.5Zr0.5O2 with 2 X on cation sites and 1 anion vacancy, in a cell of 32 formula units, as a (001) film at -2% strain", "what_changes": "the element X", "about": "These values are gathered from the members' own records, and the series may have further members that aren't given here. A pair of members is compared in the methods that have both. The methods disagree on it if two put it in opposite orders, each by more than any stated margin, and it's otherwise too close to tell if one is within that margin. Signs are counted likewise. A percentage is null where the mean size is within the margin. Agreement between methods doesn't show that they're right.", "quantities": [{"quantity": "the monoclinic (P2₁/c) phase's energy over that of the polar phase in the film's named orientation, in meV per formula unit", "methods_and_checks": ["DFT, from structures that the learned potential PET-MAD proposed. Each semilocal functional has its own relaxations, and any other method is a single point on those of r²SCAN+rVV10. A film is a bulk cell, strained from its own composition's stress-free polar phase. This phase takes its lowest orientation on that plane in r²SCAN+rVV10, while the polar one that it's set against isn't turned. The other methods mostly keep that orientation, which needn't be their lowest. The nearest checks against measurements follow, for r²SCAN+rVV10. The tetragonal phase's energy over the monoclinic's at 0 K, against the heats of that change in hot HfO2 and ZrO2: 28% too high on 2 values (mark 30%); the change is 98% off. This missed our marks. Whether the dopants with which one lab found a high remanent polarisation (Y, La, Sr, Ba, Nd, Sm and Er) favour polar over monoclinic HfO2, at 6.25%, more than those with a low one (Al, Ga, In, Mg, Co and Ni): 42 of 42 pairs go the right way. This met our marks. The order within either group wasn't tested. Which way HfO2's phases move with more Y, Sr, Ba, Mg or Ce, against experiment: 5 of 6 go the right way. This met our marks. The wrong one is Mg's."], "members": [{"member": "Al", "r²SCAN+rVV10": -23.8, "r²SCAN": -38.5, "PBEsol": -39.0, "LDA": -26.1, "HSE06": -46.3}, {"member": "Y", "r²SCAN+rVV10": -12.2, "r²SCAN": -28.9, "PBEsol": -28.8, "LDA": -14.6, "HSE06": -36.9}, {"member": "La", "r²SCAN+rVV10": -3.4, "r²SCAN": -16.5, "PBEsol": -17.3, "LDA": -5.1, "HSE06": -22.3}, {"member": "Gd", "r²SCAN+rVV10": -7.9, "r²SCAN": -25.4, "PBEsol": -25.5, "LDA": -11.2, "HSE06": -33.4}, {"member": "Ga", "r²SCAN+rVV10": -26.8, "r²SCAN": -41.3, "PBEsol": -41.7, "LDA": -28.6, "HSE06": -49.2}, {"member": "Sc", "r²SCAN+rVV10": -28.2, "r²SCAN": -43.2, "PBEsol": -42.9, "LDA": -30.5, "HSE06": -50.0}, {"member": "Er", "r²SCAN+rVV10": -14.5, "r²SCAN": -30.9, "PBEsol": -30.5, "LDA": -16.8, "HSE06": -38.0}, {"member": "Lu", "r²SCAN+rVV10": -22.2, "r²SCAN": -37.1, "PBEsol": -37.3, "LDA": -25.2, "HSE06": -43.0}], "agreement": {"margin": 2.0, "all methods": {"on_each_member's_sign": {"agree": 8, "disagree": 0}, "on_each_pair's_order": {"agree": 25, "disagree": 0, "too_close_to_tell": 3}}, "r²SCAN against r²SCAN+rVV10": {"on_each_member's_sign": {"agree": 8, "disagree": 0}, "on_each_pair's_order": {"agree": 25, "disagree": 0, "too_close_to_tell": 3}, "mean_difference": -15.3, "mean_absolute_difference_as_percent_of_the_mean_size": 88.3, "mean_absolute_difference_in_changes_between_members_as_percent_of_their_mean_size": 15.1}, "PBEsol against r²SCAN+rVV10": {"on_each_member's_sign": {"agree": 8, "disagree": 0}, "on_each_pair's_order": {"agree": 25, "disagree": 0, "too_close_to_tell": 3}, "mean_difference": -15.5, "mean_absolute_difference_as_percent_of_the_mean_size": 89.2, "mean_absolute_difference_in_changes_between_members_as_percent_of_their_mean_size": 12.5}, "LDA against r²SCAN+rVV10": {"on_each_member's_sign": {"agree": 8, "disagree": 0}, "on_each_pair's_order": {"agree": 26, "disagree": 0, "too_close_to_tell": 2}, "mean_difference": -2.39, "mean_absolute_difference_as_percent_of_the_mean_size": 13.7, "mean_absolute_difference_in_changes_between_members_as_percent_of_their_mean_size": 5.6}, "HSE06 against r²SCAN+rVV10": {"on_each_member's_sign": {"agree": 8, "disagree": 0}, "on_each_pair's_order": {"agree": 25, "disagree": 0, "too_close_to_tell": 3}, "mean_difference": -22.5, "mean_absolute_difference_as_percent_of_the_mean_size": 129.6, "mean_absolute_difference_in_changes_between_members_as_percent_of_their_mean_size": 22.8}}}, {"quantity": "the tetragonal (P4₂/nmc) phase's energy over that of the polar phase in the film's named orientation, in meV per formula unit", "methods_and_checks": ["DFT, from structures that the learned potential PET-MAD proposed. Each semilocal functional has its own relaxations, and any other method is a single point on those of r²SCAN+rVV10. A film is a bulk cell, strained from its own composition's stress-free polar phase. This phase takes its lowest orientation on that plane in r²SCAN+rVV10, while the polar one that it's set against isn't turned. The other methods mostly keep that orientation, which needn't be their lowest. The nearest checks against measurements follow, for r²SCAN+rVV10. The tetragonal phase's energy over the monoclinic's at 0 K, against the heats of that change in hot HfO2 and ZrO2: 28% too high on 2 values (mark 30%); the change is 98% off. This missed our marks. Whether the dopants with which one lab found a high remanent polarisation (Y, La, Sr, Ba, Nd, Sm and Er) favour polar over monoclinic HfO2, at 6.25%, more than those with a low one (Al, Ga, In, Mg, Co and Ni): 42 of 42 pairs go the right way. This met our marks. The order within either group wasn't tested. Which way HfO2's phases move with more Y, Sr, Ba, Mg or Ce, against experiment: 5 of 6 go the right way. This met our marks. The wrong one is Mg's."], "members": [{"member": "Al", "r²SCAN+rVV10": 11.5, "r²SCAN": 14.4, "PBEsol": 10.9, "LDA": -2.9, "HSE06": 11.1}, {"member": "Y", "r²SCAN+rVV10": 9.7, "r²SCAN": 16.4, "PBEsol": 7.7, "LDA": -11.2, "HSE06": 11.0}, {"member": "La", "r²SCAN+rVV10": 18.8, "r²SCAN": 22.6, "PBEsol": 14.3, "LDA": -0.2, "HSE06": 16.1}, {"member": "Gd", "note": "Its own record lists a doubt. Of the Hf and Zr that could have eight bonds in the tetragonal cell, fewer keep them in r²SCAN (61%) than in r²SCAN+rVV10 (88%). So that cell has distorted there, and part of the difference between the functionals is one of structure.", "r²SCAN+rVV10": 8.2, "PBEsol": 6.2, "LDA": -12.1, "HSE06": 7.7}, {"member": "Ga", "note": "Its own record lists a doubt. The cell that is listed as tetragonal is so only on average. It has distorted with the cell's own period, and only 53% of the Hf and Zr that could have eight bonds keep them. An undistorted tetragonal phase would lie higher.", "r²SCAN+rVV10": 4.8, "r²SCAN": 6.8, "PBEsol": 4.2, "LDA": -8.0, "HSE06": 1.0}, {"member": "Sc", "r²SCAN+rVV10": 24.5, "r²SCAN": 31.2, "PBEsol": 22.4, "LDA": 4.6, "HSE06": 25.7}, {"member": "Er", "r²SCAN+rVV10": 10.1, "r²SCAN": 17.1, "PBEsol": 8.5, "LDA": -10.1, "HSE06": 10.9}, {"member": "Lu", "r²SCAN+rVV10": 14.3, "r²SCAN": 21.4, "PBEsol": 13.0, "LDA": -5.2, "HSE06": 14.4}]}, {"quantity": "the best-oriented polar phase's energy over that of the polar phase in the film's named orientation, in meV per formula unit", "methods_and_checks": ["DFT, from structures that the learned potential PET-MAD proposed. Each semilocal functional has its own relaxations, and any other method is a single point on those of r²SCAN+rVV10. A film is a bulk cell, strained from its own composition's stress-free polar phase. This phase takes its lowest orientation on that plane in r²SCAN+rVV10, while the polar one that it's set against isn't turned. The other methods mostly keep that orientation, which needn't be their lowest. The nearest checks against measurements follow, for r²SCAN+rVV10. The tetragonal phase's energy over the monoclinic's at 0 K, against the heats of that change in hot HfO2 and ZrO2: 28% too high on 2 values (mark 30%); the change is 98% off. This missed our marks. Whether the dopants with which one lab found a high remanent polarisation (Y, La, Sr, Ba, Nd, Sm and Er) favour polar over monoclinic HfO2, at 6.25%, more than those with a low one (Al, Ga, In, Mg, Co and Ni): 42 of 42 pairs go the right way. This met our marks. The order within either group wasn't tested. Which way HfO2's phases move with more Y, Sr, Ba, Mg or Ce, against experiment: 5 of 6 go the right way. This met our marks. The wrong one is Mg's."], "members": [{"member": "Al", "r²SCAN+rVV10": -18.9, "r²SCAN": -16.7, "PBEsol": -18.5, "LDA": -21.5, "HSE06": -23.4}, {"member": "Y", "r²SCAN+rVV10": -24.6, "r²SCAN": -23.4, "PBEsol": -23.4, "LDA": -25.1, "HSE06": -27.4}, {"member": "La", "r²SCAN+rVV10": -22.8, "r²SCAN": -21.7, "PBEsol": -22.2, "LDA": -23.5, "HSE06": -26.9}, {"member": "Gd", "r²SCAN+rVV10": -23.9, "r²SCAN": -22.9, "PBEsol": -23.1, "LDA": -24.5, "HSE06": -27.4}, {"member": "Ga", "r²SCAN+rVV10": -20.9, "r²SCAN": -18.4, "PBEsol": -20.3, "LDA": -22.7, "HSE06": -25.4}, {"member": "Sc", "r²SCAN+rVV10": -25.6, "r²SCAN": -24.4, "PBEsol": -24.3, "LDA": -25.9, "HSE06": -28.6}, {"member": "Er", "r²SCAN+rVV10": -24.7, "r²SCAN": -23.4, "PBEsol": -23.5, "LDA": -25.1, "HSE06": -28.3}, {"member": "Lu", "r²SCAN+rVV10": -25.2, "r²SCAN": -23.8, "PBEsol": -23.8, "LDA": -25.4, "HSE06": -28.9}], "agreement": {"margin": 2.0, "all methods": {"on_each_member's_sign": {"agree": 8, "disagree": 0}, "on_each_pair's_order": {"agree": 8, "disagree": 0, "too_close_to_tell": 20}}, "r²SCAN against r²SCAN+rVV10": {"on_each_member's_sign": {"agree": 8, "disagree": 0}, "on_each_pair's_order": {"agree": 13, "disagree": 0, "too_close_to_tell": 15}, "mean_difference": 1.49, "mean_absolute_difference_as_percent_of_the_mean_size": 6.4, "mean_absolute_difference_in_changes_between_members_as_percent_of_their_mean_size": 22.3}, "PBEsol against r²SCAN+rVV10": {"on_each_member's_sign": {"agree": 8, "disagree": 0}, "on_each_pair's_order": {"agree": 12, "disagree": 0, "too_close_to_tell": 16}, "mean_difference": 0.937, "mean_absolute_difference_as_percent_of_the_mean_size": 4.0, "mean_absolute_difference_in_changes_between_members_as_percent_of_their_mean_size": 17.0}, "LDA against r²SCAN+rVV10": {"on_each_member's_sign": {"agree": 8, "disagree": 0}, "on_each_pair's_order": {"agree": 10, "disagree": 0, "too_close_to_tell": 18}, "mean_difference": -0.888, "mean_absolute_difference_as_percent_of_the_mean_size": 3.8, "mean_absolute_difference_in_changes_between_members_as_percent_of_their_mean_size": 33.8}, "HSE06 against r²SCAN+rVV10": {"on_each_member's_sign": {"agree": 8, "disagree": 0}, "on_each_pair's_order": {"agree": 9, "disagree": 0, "too_close_to_tell": 19}, "mean_difference": -3.71, "mean_absolute_difference_as_percent_of_the_mean_size": 15.9, "mean_absolute_difference_in_changes_between_members_as_percent_of_their_mean_size": 28.5}}}, {"quantity": "the polar phase's gap, in eV", "methods_and_checks": ["DFT, from structures that the learned potential PET-MAD proposed. Each semilocal functional has its own relaxations, and any other method is a single point on those of r²SCAN+rVV10. A film is a bulk cell, strained from its own composition's stress-free polar phase. The gap counts a defect's level. The nearest checks against measurements follow. The HSE06 gap, against a film of Hf0.5Zr0.5O2: 6% too high on 1 value (mark 10%). This met our marks."], "members": [{"member": "Al", "r²SCAN+rVV10": 4.14, "r²SCAN": 4.15, "PBEsol": 3.67, "LDA": 3.67, "HSE06": 5.27}, {"member": "Y", "r²SCAN+rVV10": 3.8, "r²SCAN": 3.88, "PBEsol": 3.39, "LDA": 3.36, "HSE06": 4.91}, {"member": "La", "r²SCAN+rVV10": 4.08, "r²SCAN": 4.08, "PBEsol": 3.54, "LDA": 3.52, "HSE06": 5.15}, {"member": "Gd", "r²SCAN+rVV10": 3.79, "r²SCAN": 3.86, "PBEsol": 3.37, "LDA": 3.33, "HSE06": 4.89}, {"member": "Ga", "r²SCAN+rVV10": 4.14, "r²SCAN": 4.14, "PBEsol": 3.66, "LDA": 3.69, "HSE06": 5.27}, {"member": "Sc", "r²SCAN+rVV10": 3.88, "r²SCAN": 3.96, "PBEsol": 3.48, "LDA": 3.44, "HSE06": 5.03}, {"member": "Er", "r²SCAN+rVV10": 3.78, "r²SCAN": 3.87, "PBEsol": 3.38, "LDA": 3.35, "HSE06": 4.9}, {"member": "Lu", "r²SCAN+rVV10": 3.77, "r²SCAN": 3.86, "PBEsol": 3.37, "LDA": 3.32, "HSE06": 4.92}], "agreement": {"margin": 0.03, "all methods": {"on_each_member's_sign": {"agree": 8, "disagree": 0}, "on_each_pair's_order": {"agree": 21, "disagree": 0, "too_close_to_tell": 7}}, "r²SCAN against r²SCAN+rVV10": {"on_each_member's_sign": {"agree": 8, "disagree": 0}, "on_each_pair's_order": {"agree": 21, "disagree": 0, "too_close_to_tell": 7}, "mean_difference": 0.0525, "mean_absolute_difference_as_percent_of_the_mean_size": 1.3, "mean_absolute_difference_in_changes_between_members_as_percent_of_their_mean_size": 24.3}, "PBEsol against r²SCAN+rVV10": {"on_each_member's_sign": {"agree": 8, "disagree": 0}, "on_each_pair's_order": {"agree": 21, "disagree": 0, "too_close_to_tell": 7}, "mean_difference": -0.44, "mean_absolute_difference_as_percent_of_the_mean_size": 11.2, "mean_absolute_difference_in_changes_between_members_as_percent_of_their_mean_size": 30.0}, "LDA against r²SCAN+rVV10": {"on_each_member's_sign": {"agree": 8, "disagree": 0}, "on_each_pair's_order": {"agree": 21, "disagree": 0, "too_close_to_tell": 7}, "mean_difference": -0.462, "mean_absolute_difference_as_percent_of_the_mean_size": 11.8, "mean_absolute_difference_in_changes_between_members_as_percent_of_their_mean_size": 21.0}, "HSE06 against r²SCAN+rVV10": {"on_each_member's_sign": {"agree": 8, "disagree": 0}, "on_each_pair's_order": {"agree": 21, "disagree": 0, "too_close_to_tell": 7}, "mean_difference": 1.12, "mean_absolute_difference_as_percent_of_the_mean_size": 28.6, "mean_absolute_difference_in_changes_between_members_as_percent_of_their_mean_size": 16.5}}}, {"quantity": "the barrier to uniform reversal by the tetragonal structure, in meV per formula unit", "methods_and_checks": ["DFT, from structures that the learned potential PET-MAD proposed. Each semilocal functional has its own relaxations, and any other method is a single point on those of r²SCAN+rVV10. A film is a bulk cell, strained from its own composition's stress-free polar phase. A barrier is its top over the starting state, so it leaves out the larger climb from any lower structure on the way. Barriers have no measured values. The nearest checks against measurements follow, for r²SCAN+rVV10. The steepest slope of a uniform reversal's energy against its polarisation, on the route where it's least, against the coercive fields along c of (111) HfO2 films with Ce, Y or Zr: 7.7 times as large on 5 values (mark 50%). This missed our marks. Films switch by nuclei and moving walls."], "members": [{"member": "Al", "r²SCAN+rVV10": 61.2, "r²SCAN": 60.6, "PBEsol": 55.6, "LDA": 56.6, "HSE06": 55.8}, {"member": "Y", "r²SCAN+rVV10": 44.9, "r²SCAN": 45.4, "PBEsol": 41.2, "LDA": 35.5, "HSE06": 41.6}, {"member": "La", "note": "Its own record lists a doubt. In LDA, the reversed state of the route by the tetragonal structure relaxed to a structure nearer to the tetragonal phase.", "r²SCAN+rVV10": 63.2, "r²SCAN": 61.3, "PBEsol": 54.0, "HSE06": 54.5}, {"member": "Gd", "r²SCAN+rVV10": 47.7, "r²SCAN": 47.6, "PBEsol": 42.9, "LDA": 37.2, "HSE06": 44.0}, {"member": "Ga", "r²SCAN+rVV10": 56.7, "r²SCAN": 54.4, "PBEsol": 52.0, "LDA": 52.9, "HSE06": 51.7}, {"member": "Sc", "r²SCAN+rVV10": 47.7, "r²SCAN": 48.7, "PBEsol": 44.4, "LDA": 39.1, "HSE06": 44.2}, {"member": "Er", "r²SCAN+rVV10": 44.7, "r²SCAN": 45.2, "PBEsol": 41.2, "LDA": 35.7, "HSE06": 41.7}, {"member": "Lu", "r²SCAN+rVV10": 45.1, "r²SCAN": 45.8, "PBEsol": 42.0, "LDA": 36.7, "HSE06": 42.1}], "agreement": {"margin": 2.0, "all methods": {"on_each_member's_sign": {"agree": 8, "disagree": 0}, "on_each_pair's_order": {"agree": 19, "disagree": 0, "too_close_to_tell": 9}}, "r²SCAN against r²SCAN+rVV10": {"on_each_member's_sign": {"agree": 8, "disagree": 0}, "on_each_pair's_order": {"agree": 22, "disagree": 0, "too_close_to_tell": 6}, "mean_difference": -0.275, "mean_absolute_difference_as_percent_of_the_mean_size": 1.8, "mean_absolute_difference_in_changes_between_members_as_percent_of_their_mean_size": 16.3}, "PBEsol against r²SCAN+rVV10": {"on_each_member's_sign": {"agree": 8, "disagree": 0}, "on_each_pair's_order": {"agree": 19, "disagree": 0, "too_close_to_tell": 9}, "mean_difference": -4.74, "mean_absolute_difference_as_percent_of_the_mean_size": 9.2, "mean_absolute_difference_in_changes_between_members_as_percent_of_their_mean_size": 24.0}, "HSE06 against r²SCAN+rVV10": {"on_each_member's_sign": {"agree": 8, "disagree": 0}, "on_each_pair's_order": {"agree": 22, "disagree": 0, "too_close_to_tell": 6}, "mean_difference": -4.45, "mean_absolute_difference_as_percent_of_the_mean_size": 8.7, "mean_absolute_difference_in_changes_between_members_as_percent_of_their_mean_size": 23.3}, "LDA against r²SCAN+rVV10": {"on_each_member's_sign": {"agree": 7, "disagree": 0}, "on_each_pair's_order": {"agree": 14, "disagree": 0, "too_close_to_tell": 7}, "mean_difference": -7.76, "mean_absolute_difference_as_percent_of_the_mean_size": 15.6, "mean_absolute_difference_in_changes_between_members_as_percent_of_their_mean_size": 40.0}}}, {"quantity": "the barrier to uniform reversal across the cation planes, in meV per formula unit", "methods_and_checks": ["DFT, from structures that the learned potential PET-MAD proposed. Each semilocal functional has its own relaxations, and any other method is a single point on those of r²SCAN+rVV10. A film is a bulk cell, strained from its own composition's stress-free polar phase. A barrier is its top over the starting state, so it leaves out the larger climb from any lower structure on the way. Barriers have no measured values. The nearest checks against measurements follow, for r²SCAN+rVV10. The steepest slope of a uniform reversal's energy against its polarisation, on the route where it's least, against the coercive fields along c of (111) HfO2 films with Ce, Y or Zr: 7.7 times as large on 5 values (mark 50%). This missed our marks. Films switch by nuclei and moving walls."], "members": [{"member": "Al", "r²SCAN+rVV10": 122.0, "r²SCAN": 133.0, "PBEsol": 121.7, "LDA": 119.9, "HSE06": 145.9}, {"member": "Y", "note": "Its own record lists a doubt. In LDA the band across the cation planes settled on another way than in r²SCAN+rVV10, so its top (131.4 meV per formula unit) isn't counted as this route's barrier.", "r²SCAN+rVV10": 141.6, "r²SCAN": 146.6, "PBEsol": 143.5, "HSE06": 165.9}, {"member": "La", "r²SCAN+rVV10": 128.9, "r²SCAN": 136.1, "PBEsol": 129.9, "LDA": 129.5, "HSE06": 150.8}, {"member": "Gd", "note": "Its own record lists a doubt. In LDA the band across the cation planes settled on another way than in r²SCAN+rVV10, so its top (126.5 meV per formula unit) isn't counted as this route's barrier.", "r²SCAN+rVV10": 132.7, "r²SCAN": 141.6, "PBEsol": 132.6, "HSE06": 155.9}, {"member": "Ga", "r²SCAN+rVV10": 121.6, "r²SCAN": 132.9, "PBEsol": 121.7, "LDA": 120.2, "HSE06": 146.0}, {"member": "Sc", "r²SCAN+rVV10": 133.3, "r²SCAN": 143.0, "PBEsol": 130.9, "LDA": 130.2, "HSE06": 155.1}, {"member": "Er", "r²SCAN+rVV10": 133.4, "r²SCAN": 144.1, "PBEsol": 133.0, "LDA": 131.7, "HSE06": 157.4}, {"member": "Lu", "r²SCAN+rVV10": 135.5, "r²SCAN": 145.8, "PBEsol": 134.6, "LDA": 133.8, "HSE06": 158.6}], "agreement": {"margin": 2.0, "all methods": {"on_each_member's_sign": {"agree": 8, "disagree": 0}, "on_each_pair's_order": {"agree": 20, "disagree": 0, "too_close_to_tell": 8}}, "r²SCAN against r²SCAN+rVV10": {"on_each_member's_sign": {"agree": 8, "disagree": 0}, "on_each_pair's_order": {"agree": 22, "disagree": 0, "too_close_to_tell": 6}, "mean_difference": 9.26, "mean_absolute_difference_as_percent_of_the_mean_size": 7.1, "mean_absolute_difference_in_changes_between_members_as_percent_of_their_mean_size": 31.2}, "PBEsol against r²SCAN+rVV10": {"on_each_member's_sign": {"agree": 8, "disagree": 0}, "on_each_pair's_order": {"agree": 21, "disagree": 0, "too_close_to_tell": 7}, "mean_difference": -0.137, "mean_absolute_difference_as_percent_of_the_mean_size": 0.7, "mean_absolute_difference_in_changes_between_members_as_percent_of_their_mean_size": 18.6}, "HSE06 against r²SCAN+rVV10": {"on_each_member's_sign": {"agree": 8, "disagree": 0}, "on_each_pair's_order": {"agree": 23, "disagree": 0, "too_close_to_tell": 5}, "mean_difference": 23.3, "mean_absolute_difference_as_percent_of_the_mean_size": 17.8, "mean_absolute_difference_in_changes_between_members_as_percent_of_their_mean_size": 15.2}, "LDA against r²SCAN+rVV10": {"on_each_member's_sign": {"agree": 6, "disagree": 0}, "on_each_pair's_order": {"agree": 12, "disagree": 0, "too_close_to_tell": 3}, "mean_difference": -1.57, "mean_absolute_difference_as_percent_of_the_mean_size": 1.4, "mean_absolute_difference_in_changes_between_members_as_percent_of_their_mean_size": 19.1}}}, {"quantity": "the barrier on the lowest free path found, in meV per formula unit", "methods_and_checks": ["DFT, from structures that the learned potential PET-MAD proposed. Each semilocal functional has its own relaxations, and any other method is a single point on those of r²SCAN+rVV10. A film is a bulk cell, strained from its own composition's stress-free polar phase. A barrier is its top over the starting state, so it leaves out the larger climb from any lower structure on the way. On a free path the rows of atoms needn't reverse in step, so its barrier depends on the cell's size. The main method is r²SCAN+rVV10. The other methods have only the saddle that is highest in the main one. Barriers have no measured values. The nearest checks against measurements follow, for r²SCAN+rVV10. The steepest slope of a uniform reversal's energy against its polarisation, on the route where it's least, against the coercive fields along c of (111) HfO2 films with Ce, Y or Zr: 7.7 times as large on 5 values (mark 50%). This missed our marks. Films switch by nuclei and moving walls."], "members": [{"member": "Al", "r²SCAN+rVV10": 33.0, "r²SCAN": 31.4, "PBEsol": 31.8, "LDA": 32.3, "HSE06": 29.7}, {"member": "Y", "note": "Its own record lists a doubt. In PET-MAD the free path passes through a structure 31 meV per formula unit below both polar states. The barrier that is given counts from the start, and the climb out of that structure is larger.", "r²SCAN+rVV10": 29.5, "r²SCAN": 28.8, "PBEsol": 27.6, "LDA": 31.2, "HSE06": 31.4}, {"member": "La", "r²SCAN+rVV10": 26.0, "r²SCAN": 30.8, "PBEsol": 28.6, "LDA": 27.2, "HSE06": 36.0}, {"member": "Gd", "note": "Its own record lists a doubt. In PET-MAD the free path passes through a structure 31 meV per formula unit below both polar states. The barrier that is given counts from the start, and the climb out of that structure is larger.", "r²SCAN+rVV10": 28.9, "r²SCAN": 28.3, "PBEsol": 27.2, "LDA": 30.6, "HSE06": 30.7}, {"member": "Ga", "note": "Its own record lists a doubt. In PET-MAD the free path passes through a structure 40 meV per formula unit below both polar states. The barrier that is given counts from the start, and the climb out of that structure is larger.", "r²SCAN+rVV10": 31.7, "r²SCAN": 33.2, "PBEsol": 30.1, "LDA": 31.8, "HSE06": 36.1}, {"member": "Sc", "note": "Its own record lists a doubt. In PET-MAD the free path passes through a structure 43 meV per formula unit below both polar states. The barrier that is given counts from the start, and the climb out of that structure is larger.", "r²SCAN+rVV10": 29.2, "r²SCAN": 28.3, "PBEsol": 26.9, "LDA": 30.6, "HSE06": 30.7}, {"member": "Er", "note": "Its own record lists a doubt. In PET-MAD the free path passes through a structure 31 meV per formula unit below both polar states. The barrier that is given counts from the start, and the climb out of that structure is larger.", "r²SCAN+rVV10": 29.2, "r²SCAN": 28.5, "PBEsol": 27.3, "LDA": 30.9, "HSE06": 31.1}, {"member": "Lu", "note": "Its own record lists a doubt. In PET-MAD the free path passes through a structure 34 meV per formula unit below both polar states. The barrier that is given counts from the start, and the climb out of that structure is larger.", "r²SCAN+rVV10": 29.2, "r²SCAN": 28.4, "PBEsol": 27.2, "LDA": 30.9, "HSE06": 30.9}], "agreement": {"margin": 2.0, "all methods": {"on_each_member's_sign": {"agree": 8, "disagree": 0}, "on_each_pair's_order": {"agree": 0, "disagree": 6, "too_close_to_tell": 22}}, "r²SCAN against r²SCAN+rVV10": {"on_each_member's_sign": {"agree": 8, "disagree": 0}, "on_each_pair's_order": {"agree": 11, "disagree": 4, "too_close_to_tell": 13}, "mean_difference": 0.125, "mean_absolute_difference_as_percent_of_the_mean_size": 4.9, "mean_absolute_difference_in_changes_between_members_as_percent_of_their_mean_size": 89.8}, "PBEsol against r²SCAN+rVV10": {"on_each_member's_sign": {"agree": 8, "disagree": 0}, "on_each_pair's_order": {"agree": 11, "disagree": 0, "too_close_to_tell": 17}, "mean_difference": -1.25, "mean_absolute_difference_as_percent_of_the_mean_size": 6.4, "mean_absolute_difference_in_changes_between_members_as_percent_of_their_mean_size": 61.7}, "LDA against r²SCAN+rVV10": {"on_each_member's_sign": {"agree": 8, "disagree": 0}, "on_each_pair's_order": {"agree": 7, "disagree": 0, "too_close_to_tell": 21}, "mean_difference": 1.1, "mean_absolute_difference_as_percent_of_the_mean_size": 4.3, "mean_absolute_difference_in_changes_between_members_as_percent_of_their_mean_size": 41.6}, "HSE06 against r²SCAN+rVV10": {"on_each_member's_sign": {"agree": 8, "disagree": 0}, "on_each_pair's_order": {"agree": 5, "disagree": 6, "too_close_to_tell": 17}, "mean_difference": 2.49, "mean_absolute_difference_as_percent_of_the_mean_size": 11.2, "mean_absolute_difference_in_changes_between_members_as_percent_of_their_mean_size": 169.5}}}, {"quantity": "the polarisation that reverses by the tetragonal structure, in μC/cm²", "methods_and_checks": ["DFT, from structures that the learned potential PET-MAD proposed. Each semilocal functional has its own relaxations, and any other method is a single point on those of r²SCAN+rVV10. A film is a bulk cell, strained from its own composition's stress-free polar phase. The nearest checks against measurements follow, for r²SCAN+rVV10. The polarisation by the tetragonal route, against spontaneous ones inferred from Y-doped HfO2 films: 12% off on 3 values (mark 20%). This met our marks. That polarisation, against √3 times the remanent one of (111) HfO2 films with Ce, Y or Zr: 2.1 times as large on 5 values (mark 20%); the changes are 46% off; 2 of 2 go the right way. This missed our marks. A remanent value counts only the part of a film that is polar and switches."], "members": [{"member": "Al", "r²SCAN+rVV10": 51.5, "r²SCAN": 49.8, "PBEsol": 52.1, "LDA": 53.1}, {"member": "Y", "r²SCAN+rVV10": 54.1, "r²SCAN": 52.8, "PBEsol": 54.5, "LDA": 55.3}, {"member": "La", "note": "Its own record lists a doubt. In LDA, the reversed state of the route by the tetragonal structure relaxed to a structure nearer to the tetragonal phase.", "r²SCAN+rVV10": 51.7, "r²SCAN": 50.5, "PBEsol": 51.5}, {"member": "Gd", "r²SCAN+rVV10": 54.0, "r²SCAN": 52.7, "PBEsol": 54.2, "LDA": 55.1}, {"member": "Ga", "r²SCAN+rVV10": 52.4, "r²SCAN": 50.9, "PBEsol": 52.9, "LDA": 53.7}, {"member": "Sc", "r²SCAN+rVV10": 55.8, "r²SCAN": 54.6, "PBEsol": 56.3, "LDA": 57.4}, {"member": "Er", "r²SCAN+rVV10": 54.4, "r²SCAN": 53.2, "PBEsol": 54.8, "LDA": 55.7}, {"member": "Lu", "r²SCAN+rVV10": 55.0, "r²SCAN": 53.7, "PBEsol": 55.4, "LDA": 56.4}], "agreement": {"margin": 0.3, "all methods": {"on_each_member's_sign": {"agree": 8, "disagree": 0}, "on_each_pair's_order": {"agree": 25, "disagree": 1, "too_close_to_tell": 2}}, "r²SCAN against r²SCAN+rVV10": {"on_each_member's_sign": {"agree": 8, "disagree": 0}, "on_each_pair's_order": {"agree": 25, "disagree": 0, "too_close_to_tell": 3}, "mean_difference": -1.34, "mean_absolute_difference_as_percent_of_the_mean_size": 2.5, "mean_absolute_difference_in_changes_between_members_as_percent_of_their_mean_size": 10.1}, "PBEsol against r²SCAN+rVV10": {"on_each_member's_sign": {"agree": 8, "disagree": 0}, "on_each_pair's_order": {"agree": 25, "disagree": 0, "too_close_to_tell": 3}, "mean_difference": 0.35, "mean_absolute_difference_as_percent_of_the_mean_size": 0.7, "mean_absolute_difference_in_changes_between_members_as_percent_of_their_mean_size": 14.0}, "LDA against r²SCAN+rVV10": {"on_each_member's_sign": {"agree": 7, "disagree": 0}, "on_each_pair's_order": {"agree": 19, "disagree": 0, "too_close_to_tell": 2}, "mean_difference": 1.36, "mean_absolute_difference_as_percent_of_the_mean_size": 2.5, "mean_absolute_difference_in_changes_between_members_as_percent_of_their_mean_size": 13.0}}}, {"quantity": "the polarisation that reverses across the cation planes, in μC/cm²", "methods_and_checks": ["DFT, from structures that the learned potential PET-MAD proposed. Each semilocal functional has its own relaxations, and any other method is a single point on those of r²SCAN+rVV10. A film is a bulk cell, strained from its own composition's stress-free polar phase. The nearest checks against measurements follow, for r²SCAN+rVV10. The polarisation by the tetragonal route, against spontaneous ones inferred from Y-doped HfO2 films: 12% off on 3 values (mark 20%). This met our marks. That polarisation, against √3 times the remanent one of (111) HfO2 films with Ce, Y or Zr: 2.1 times as large on 5 values (mark 20%); the changes are 46% off; 2 of 2 go the right way. This missed our marks. A remanent value counts only the part of a film that is polar and switches."], "members": [{"member": "Al", "r²SCAN+rVV10": 70.8, "r²SCAN": 71.5, "PBEsol": 70.2, "LDA": 71.4}, {"member": "Y", "r²SCAN+rVV10": 65.8, "r²SCAN": 66.6, "PBEsol": 66.0, "LDA": 67.0}, {"member": "La", "r²SCAN+rVV10": 63.7, "r²SCAN": 65.0, "PBEsol": 64.8, "LDA": 65.5}, {"member": "Gd", "r²SCAN+rVV10": 65.2, "r²SCAN": 66.1, "PBEsol": 65.6, "LDA": 66.5}, {"member": "Ga", "r²SCAN+rVV10": 69.7, "r²SCAN": 70.4, "PBEsol": 69.4, "LDA": 70.8}, {"member": "Sc", "r²SCAN+rVV10": 65.9, "r²SCAN": 66.5, "PBEsol": 65.8, "LDA": 66.7}, {"member": "Er", "r²SCAN+rVV10": 65.7, "r²SCAN": 66.5, "PBEsol": 65.9, "LDA": 66.9}, {"member": "Lu", "r²SCAN+rVV10": 65.7, "r²SCAN": 66.5, "PBEsol": 65.8, "LDA": 66.7}], "agreement": {"margin": 0.3, "all methods": {"on_each_member's_sign": {"agree": 8, "disagree": 0}, "on_each_pair's_order": {"agree": 19, "disagree": 0, "too_close_to_tell": 9}}, "r²SCAN against r²SCAN+rVV10": {"on_each_member's_sign": {"agree": 8, "disagree": 0}, "on_each_pair's_order": {"agree": 22, "disagree": 0, "too_close_to_tell": 6}, "mean_difference": 0.825, "mean_absolute_difference_as_percent_of_the_mean_size": 1.2, "mean_absolute_difference_in_changes_between_members_as_percent_of_their_mean_size": 8.5}, "PBEsol against r²SCAN+rVV10": {"on_each_member's_sign": {"agree": 8, "disagree": 0}, "on_each_pair's_order": {"agree": 19, "disagree": 0, "too_close_to_tell": 9}, "mean_difference": 0.125, "mean_absolute_difference_as_percent_of_the_mean_size": 0.6, "mean_absolute_difference_in_changes_between_members_as_percent_of_their_mean_size": 22.5}, "LDA against r²SCAN+rVV10": {"on_each_member's_sign": {"agree": 8, "disagree": 0}, "on_each_pair's_order": {"agree": 20, "disagree": 0, "too_close_to_tell": 8}, "mean_difference": 1.12, "mean_absolute_difference_as_percent_of_the_mean_size": 1.7, "mean_absolute_difference_in_changes_between_members_as_percent_of_their_mean_size": 15.9}}}]}